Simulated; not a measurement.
{"formula": "C12H16N2NiO8", "space_group": "P-1", "property": "Bader charges", "method": {"name": "r²SCAN+rVV10, with Bader's analysis of the density", "program": "our DFT code", "known_error": "In our tests on over 100 crystals, our DFT code's and VASP's mean charges of an element differed by 0.01 e in the median, and by about 0.3 e at most, in perchlorates, where our DFT code's match a calculation with all the electrons."}, "notes": ["Sites are numbered by element in the order of the structure's list, and are given only where an element's atoms differ by 0.05 e or more.", "A Bader charge is not an oxidation state: in a salt it's usually smaller, and in an alloy it also counts how the atoms share the space.", "Our own script averages the atoms' charges, and gives any maximum of the density on a bond between two like atoms of a non-metal or metalloid to those atoms.", "The remaining notes are on the crystal's structure and ground state.", "Without a U, the gap in r²SCAN+rVV10 of a compound with moments on an open d shell can be several times too narrow.", "r²SCAN+rVV10 can choose the wrong magnetic order, or give one to a crystal that really has none."], "caution": "The crystal's structure or ground state is in some doubt; see the notes after the results.", "structure": {"cell": {"a": 6.178, "b": 6.685, "c": 9.242, "alpha": 96.62, "beta": 105.01, "gamma": 113.75}, "sites": [["N", "2i", 0.2344, 0.1418, 0.226], ["H", "2i", 0.0679, 0.9155, 0.7003], ["H", "2i", 0.0754, 0.6699, 0.8851], ["H", "2i", 0.1193, 0.3303, 0.8672], ["H", "2i", 0.1638, 0.6649, 0.552], ["H", "2i", 0.1855, 0.2002, 0.5805], ["H", "2i", 0.2763, 0.7824, 0.0518], ["H", "2i", 0.3453, 0.2727, 0.8835], ["H", "2i", 0.4417, 0.7848, 0.8269], ["Ni", "1a", 0, 0, 0], ["C", "2i", 0.1332, 0.1405, 0.3382], ["C", "2i", 0.2737, 0.2025, 0.4933], ["C", "2i", 0.3147, 0.6801, 0.2968], ["C", "2i", 0.3635, 0.7202, 0.5801], ["C", "2i", 0.4697, 0.7314, 0.464], ["C", "2i", 0.4831, 0.2153, 0.2668], ["O", "2i", 0.0789, 0.5871, 0.2616], ["O", "2i", 0.1877, 0.8172, 0.9587], ["O", "2i", 0.2249, 0.2762, 0.9333], ["O", "2i", 0.4331, 0.7401, 0.2048]], "relaxed_in": "r²SCAN+rVV10", "starting_structure": "a measured one from the Crystallography Open Database"}, "values": {"mean_charges_e": {"N": -1.32, "H": 0.37, "Ni": 1.34, "C": 0.46, "O": -1.26}, "charges_of_unlike_sites_e": {"H1": 0.09, "H2": 0.63, "H3": 0.63, "H4": 0.09, "H5": 0.09, "H6": 0.64, "H7": 0.64, "H8": 0.13, "C1": 0.52, "C2": -0.02, "C3": 1.75, "C4": -0.01, "C5": -0.02, "C6": 0.53}, "mean_basin_volumes_Å3": {"N": 12.0, "H": 3.6, "Ni": 8.9, "C": 8.9, "O": 16.3}}, "ground_state": {"method": "r²SCAN+rVV10", "program": "our DFT code", "energy_above_hull_meV_per_atom": 135, "magnetic_order": "ferromagnetic", "kind_of_order_is_decided_in_this_method": false}, "notes_on_the_results": {"notes": ["The remaining notes are on the crystal's structure and ground state.", "The magnetic order is undecided, since the lowest states are too close to rank with confidence.", "The gap depends on the order: in r²SCAN+rVV10 and on the same k-points, another state, with opposed spins and no net moment, has a gap that is 0.07 eV wider."]}, "run_times": {"this_property": ["Our DFT code, r²SCAN+rVV10 single point with Bader charges (39 atoms, 144 k-points, spin-polarised): 1.7 min on 16 vCPUs (Intel Xeon)."]}}